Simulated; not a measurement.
{"formula": "Zr(HPO4)2·H2O", "space_group": "P2_1/c", "property": "point defect", "of": {"defect": "O vacancy", "site": ["O", "4e", 0.2642, 0.7258, 0.766]}, "method": {"name": "r²SCAN+rVV10 supercell at one k-point, searched from several starting structures in PBEsol, corrected for its size, and set against HSE06's band edges", "program": "VASP 6.6.1, with our DFT code for the band edges and the permittivity, and pydefect 0.10.1 for the correction", "known_error": "Seven anion vacancies' levels were 0.6 eV from measured ones on average; formation energies were 0.5 eV off for Schottky and Frenkel pairs, nearly all in halides, and a like calculation of neutral oxygen vacancies was 0.8 eV off."}, "notes": ["H₂ and O₂ are taken as no richer than at 1000 K and 1 bar, and all else is at 0 K.", "The remaining notes are on the crystal's structure and ground state.", "The gap in r²SCAN+rVV10 is typically 20 to 30% too narrow, by our tests."], "caution": "Some of these results are doubtful; see the notes after them.", "values": {"host_band_gap_eV": 6.83, "stable_charges": [0], "further_charges_may_be_stable": true, "transition_levels": [], "formation_energy_with_fermi_level_at_valence_band_top_eV": {"0": 1.67}, "formation_energy_with_fermi_level_in_mid_gap_eV": 1.67, "growth_for_these_energies": {"favours_the_defect": "most", "chemical_potentials_from_elements_at_0_K_eV": {"O": -1.9}, "in_equilibrium_with": ["H₂ gas at 1000 K and 1 bar", "solid ZrP₂O₇ (structure by analogy)"]}, "opposite_growth": {"chemical_potentials_from_elements_at_0_K_eV": {"O": -1.1}, "in_equilibrium_with": ["O₂ gas at 1000 K and 1 bar"], "adds_to_formation_energy_eV": 0.8}}, "structure": {"cell": {"a": 8.9, "b": 5.168, "c": 16.02, "beta": 111.43}, "sites": [["Zr", "4e", 0.24, 0.2455, 0.487], ["H", "4e", 0.1635, 0.0747, 0.2412], ["H", "4e", 0.2012, 0.6153, 0.2521], ["H", "4e", 0.3114, 0.7207, 0.831], ["H", "4e", 0.4251, 0.7374, 0.7307], ["P", "4e", -0.0044, 0.7452, 0.3827], ["P", "4e", 0.4718, 0.7393, 0.6067], ["O", "4e", 0.0504, 0.0251, 0.4017], ["O", "4e", 0.1025, 0.238, 0.2211], ["O", "4e", 0.1149, 0.1637, 0.0686], ["O", "4e", 0.1405, 0.5631, 0.406], ["O", "4e", 0.2642, 0.7258, 0.766], ["O", "4e", 0.3274, 0.5835, 0.0625], ["O", "4e", 0.3785, 0.1633, 0.4091], ["O", "4e", 0.4324, 0.038, 0.0723], ["O", "4e", 0.482, 0.2466, 0.7896]], "relaxed_in": "r²SCAN+rVV10", "starting_structure": "a calculated one from the Materials Project"}, "ground_state": {"method": "r²SCAN+rVV10", "program": "our DFT code", "energy_above_hull_meV_per_atom": 0, "magnetic_order": "none"}, "notes_on_the_results": {"notes": ["The perfect crystal gains by a distortion that a defect or a carrier set off in another calculation, so it is probably unstable at 0 K, and these numbers are for the undistorted form.", "Charges from +2 to 0 were calculated, in a supercell of 128 atoms whose images lie 10.3 Å apart. There, at one mean-value k-point, away from Γ, VASP relaxed eight defect structures with PBEsol, and then, with r²SCAN+rVV10, the best at each charge that the defect held. A relaxation stops, often at its first step in the second functional, once it is predicted to gain under 4 meV more in the first or 8 meV in the second, and that gain is counted. One that runs out of steps may have up to 50 meV left. The size correction (after Kumagai and Oba) uses a static permittivity of 5.5 to 8.4 by axis. Of the nine sites that O has, only three were calculated.", "Aligned by the mean electrostatic potential, HSE06's valence-band top lies 0.84 eV below r²SCAN+rVV10's, and its conduction-band bottom 0.43 eV above r²SCAN+rVV10's, whose gap is 5.56 eV with the supercell's settings. Unless it is said below, a deep level stays put while those edges move, so its depth changes by that edge's shift.", "The defect is neutral at every Fermi level, with no level in the gap.", "At a charge of 0, its 2 nearest H (at first 0.97 Å away) move about 0.55 Å inwards.", "It didn't settle on every site, so a lower one may have been missed. No run was made at a negative charge, since the search stops where PBEsol shows no level of the defect's own for more electrons, so such a state isn't ruled out.", "HSE06 often makes so wide a gap too narrow, by a few tenths of an eV or, in the widest, by over 2 eV, so levels may lie further from one edge or both than is given, and one just inside the true gap may be missed. The edges' error also passes into the formation energies of charged states, and of those with a shallow or localised carrier.", "The remaining notes are on the crystal's structure and ground state.", "Learned potentials relaxed some other structures of this formula and put them higher, and DFT didn't calculate them, so one may still be lower."]}, "run_times": {"this_property": ["Our DFT code, r²SCAN single point, 2 runs (64 atoms): 8 s (18 k-points) and 14 s (60 k-points) on 16 vCPUs (AMD EPYC).", "Our DFT code, r²SCAN single point with band energies, 3 runs (64 atoms): from 18 s (32 k-points, bands at 4 k-points) to 28 s (18 k-points, bands at 43 k-points) on 16 vCPUs, summing to 67 s.", "Our DFT code, HSE06 single point with band energies (64 atoms, 8 k-points, bands at 1 k-point): 7.8 min on 16 vCPUs (Intel Xeon).", "Our DFT code, r²SCAN DFPT Γ-point phonons, permittivity and Born charges with their ground state (64 atoms, 18 k-points, further k-points of its own for the field's response): 2.4 min on 16 vCPUs (AMD EPYC).", "pydefect, finite-size charge corrections, 3 runs: 2 s each on 4 vCPUs (AMD EPYC), summing to 6 s.", "Its runs, timed or not, include those on the perfect crystal, and any on an element, but not those behind its hull of competing phases."]}}